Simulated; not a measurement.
{"step": "CCO* → C2* + O*", "face": "Rh(211)", "about": "Part of a network of reactions for the thermal atomic layer deposition of Rh on itself. The slab was cut from the crystal at rev-vdW-DF2's lattice (a = 3.811 Å), and is 8.4 Å thick, with its lowest 50% of atoms held. It has (111) terraces three atoms wide, between (100) steps. In rev-vdW-DF2's tests of this slab with Cl, CO and an adatom, a finer k-mesh than the energies' moved an energy of adsorption by up to 0.02 eV (1.3%), a wider cell (where the site was the same) by 0.006 eV (0.4%), and more held layers by 0.03 eV (1.7%), where the percentages are of those energies' mean size. The clean slab has no moment in rev-vdW-DF2, but r²SCAN+rVV10 has a magnetic state that is 2 meV an atom lower, which isn't used.", "method": "Plane-wave PAW DFT in our DFT code. rev-vdW-DF2 made the structures and vibrations, from starts that learned potentials proposed, and r²SCAN+rVV10, optB88-vdW and RPBE are single points on those structures. optB88-vdW is close kin to rev-vdW-DF2, so their agreement shows little, and RPBE has no dispersion, so it binds large fragments too weakly. A star marks what is adsorbed. Each fragment is alone in its cell on a clean face, where a film that grows is crowded and rough. Energies are electronic, with no zero-point energy unless they say so. The slab is Rh72, with its lowest 36 atoms held, in a cell of 1.07 nm² by 22.5 Å, with a dipole correction. Its k-mesh is 2×2 shifted for structures and 3×3 for energies, which are extrapolated from a Gaussian smearing of 0.2 eV. Each energy had a search for lower electronic states. rev-vdW-DF2's also tested for a magnet, and the other methods have spin only where it found one. Wavenumbers are with the slab held still, so by the reduced mass the stretch of a bond to one of its atoms is too low, by up to about half where that atom is much the lighter. Reactants and products are each at their lowest found, and apart, from runs that aren't among those timed here. Atoms count as bonded within 1.22 times the sum of their covalent radii plus 0.1 Å, and hollows of different stacking aren't told apart.", "search": "The learned potential PET-MAD began 18 scans and 40 guesses with the bonds half made, and refined the lowest, which it also tried at 24 other places. Another learned potential climbed from 32 copies of the lowest tops. DFT tried 2 of the lowest paths, and a lower one may exist. Moves between sites and conformers are taken to be faster than the step. One calculator jumped between all these structures, which is the likely cause of any warning on its trajectory's energy.", "known_errors": ["Against 15 barriers of small molecules on Ru, Rh, Ir and NiAl, derived from measurements (three are those of functionals that match molecular beams, one of them RPBE), the mean absolute error was 0.41 eV (46% of the mean size) in rev-vdW-DF2, 0.50 (55%) in r²SCAN+rVV10, 0.35 (39%) in optB88-vdW and 0.16 (18%) in RPBE. On average rev-vdW-DF2 put the 7 from the gas 0.56 eV (77%) too low, the 5 splittings on the surface 0.29 eV (31%) too low and the 3 recombinations 0.28 eV (22%) too high. In rev-vdW-DF2, 29 differences between them of over 0.2 eV (0.87 on average) were 58% off, and 86% had the right sign. So rev-vdW-DF2 missed our pass mark (0.2 eV and 25%, with differences under 50% off and 85% right in sign). RPBE met it. Trends between faces are barely tested. No measured case had a halogen, a precursor or a large ligand, or was on Mo or a silicide.", "No measured case had B, Si, P, a bare cluster or a C–C scission, and the error in an energy of formation grows with each atom.", "A random 162 steps were searched again on PET-MAD alone, about three times as hard and from another seed. In rev-vdW-DF2 its top was over 0.1 eV lower (about 14% of a typical barrier) in 24, and that much higher in 11. Only 10 of the lower ones were converged saddles that lead to the products, and those were at most 0.5 eV lower.", "As a test of the program alone, VASP made r²SCAN+rVV10 single points on the same structures for 1099 steps of smaller fragments without spin. Its barriers differed from our DFT code's by a mean 0.004 eV (0.6% of their mean size), and by at most 0.03."], "outcome": "The top is a saddle that was converged on DFT's forces, with a negative curvature along its mode. DFT relaxations from its two sides gave the structures before and after it. Those could stop at 0.05 eV/Å, so either may be a shelf and no true minimum.", "top_above_the_reactants_eV": {"rev-vdW-DF2": 1.83, "r²SCAN+rVV10": 1.85, "optB88-vdW": 1.81, "RPBE": 2.15, "range": "0.34 eV, 18% of their mean size (0.04 eV without RPBE)"}, "reaction_energy_eV": {"rev-vdW-DF2": 0.06, "r²SCAN+rVV10": -0.02, "optB88-vdW": 0.08, "RPBE": 0.25, "range": "0.27 eV, 263% of their mean size (0.10 eV without RPBE)", "signs": "too near zero to tell"}, "rates": {"about": "By transition-state theory, at kT/h over the highest in free energy of the top and the two sides, with no tunnelling, diffusion or count of equivalent paths. Where two fragments meet, a constant is per site, and is to be multiplied by both coverages. The adsorbate's atoms vibrate harmonically on a rigid slab, with imaginary modes and those under 50 cm⁻¹ raised to that, which understates the entropy of what is loosely bound.", "°C": [200, 300, 400], "forward": {"rev-vdW-DF2_zero_point_change_to_the_top_eV": -0.04, "rev-vdW-DF2_prefactor_over_the_top_at_300_°C_per_s": "1.3e+12", "log10_rate_constant_per_s": {"rev-vdW-DF2": [-7.0, -3.6, -1.3], "r²SCAN+rVV10": [-7.2, -3.8, -1.4], "optB88-vdW": [-6.8, -3.5, -1.2], "RPBE": [-10.4, -6.5, -3.7], "range": [3.6, 3.0, 2.5], "range_without_RPBE": [0.4, 0.3, 0.2]}}, "backward": {"rev-vdW-DF2_zero_point_change_to_the_top_eV": -0.01, "rev-vdW-DF2_prefactor_over_the_top_at_300_°C_per_s": "3.4e+12", "log10_rate_constant_per_s": {"rev-vdW-DF2": [-6.2, -2.9, -0.6], "r²SCAN+rVV10": [-7.2, -3.8, -1.3], "optB88-vdW": [-5.8, -2.6, -0.3], "RPBE": [-7.6, -4.1, -1.6], "range": [1.8, 1.5, 1.3], "range_without_RPBE": [1.4, 1.2, 1.0]}}}, "in_rev-vdW-DF2": {"apart": {"CCO*": "C to 3 Rh; C to 2 Rh", "C2*": "C to 2 Rh; C to 3 Rh", "O*": "O to 2 Rh"}, "along_the_path": {"before": {"eV_against_the_top_on_the_structures_mesh": -1.23, "parting_C2–O3_Å": 1.26, "bonded": "C to 3 Rh; C to 2 Rh; O to 1 Rh"}, "top": {"eV_against_the_top_on_the_structures_mesh": 0.0, "parting_C2–O3_Å": 2.06, "bonded": "C to 3 Rh; C to 2 Rh; O to 2 Rh"}, "after": {"eV_against_the_top_on_the_structures_mesh": -0.97, "parting_C2–O3_Å": 4.5, "bonded": "C to 3 Rh; C to 2 Rh; O to 2 Rh"}}, "at_the_top": {"bonds_to_the_slab_Å": {"C1–Rh(s)": [2.0, 2.02, 2.09], "C2–Rh(s)": [1.95, 2.07], "O3–Rh(s)": [1.95, 1.98]}, "own_bonds_Å": {"C1–C2": 1.39}, "bader_charge_e": -1.16, "bader_charges_e": {"C1": -0.31, "C2": -0.16, "O3": -0.69}, "work_function_eV": {"clean": 5.15, "with_it": 5.35}, "d_band_centre_of_the_bonded_atoms_when_clean_eV": -1.78, "largest_move_of_a_slab_atom_Å": 0.17, "wavenumbers_cm-1": "360i 240 369 403 434 443 496 543 1177", "structure_Å": "C1 0.00 0.00 0.32; C2 -1.02 -0.92 0.53; O3 -2.69 0.29 0.59; Rh(s) -0.60 -0.86 -1.49; Rh(s) -0.24 1.76 -0.61; Rh(s) 1.82 -0.05 -0.56; Rh(s) -1.96 -2.58 0.10; Rh(s) -2.68 0.90 -1.30; Rh(s) -4.11 -0.92 0.04"}}, "run_times": ["a search for a fragment's poses with the learned potential PET-MAD (75 atoms): 156 s on 16 vCPUs (AMD EPYC).", "a search for a step's saddles with the learned potential PET-MAD (75 atoms): 545 s on 16 vCPUs (AMD EPYC).", "rev-vdW-DF2 search for a saddle and its ends in our DFT code, with the learned potential PET-MAD choosing the steps (75 atoms): 666 s on 16 vCPUs (AMD EPYC).", "rev-vdW-DF2 relaxation of a slab in our DFT code (72 atoms): 34 s on 16 vCPUs (AMD EPYC).", "rev-vdW-DF2 single point on a slab in our DFT code, with a search for lower electronic states, 3 runs (72 to 75 atoms): 15 to 287 s each on 16 vCPUs (AMD EPYC).", "r²SCAN+rVV10 single point on a slab in our DFT code, with a search for lower electronic states, 2 runs (72 to 75 atoms): 127 to 139 s each on 16 vCPUs (AMD EPYC).", "optB88-vdW single point on a slab in our DFT code, with a search for lower electronic states, 2 runs (72 to 75 atoms): 33 to 43 s each on 16 vCPUs (AMD EPYC).", "RPBE single point on a slab in our DFT code, with a search for lower electronic states, 2 runs (72 to 75 atoms): 37 to 38 s each on 16 vCPUs (AMD EPYC).", "searches for saddles and their ends with a learned potential, and not DFT (75 atoms): 17 s on one shared H100.", "rev-vdW-DF2 force constants of an adsorbate by finite differences in our DFT code (75 atoms): 247 s on 16 vCPUs (AMD EPYC)."]}